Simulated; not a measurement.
{"formula": "CaRhIn", "space_group": "Pnma", "property": "relaxed structure and formation energy", "method": {"name": "r²SCAN", "program": "dft", "known_error": "On alloys and other crystals with few anions or none in our tests, it missed measured formation enthalpies by 0.05 eV per atom and volumes by 1.5% on average. Its competing phases and elements may have used one too. Put on one zero, their energies agreed within 0.13 meV per atom in nine of ten, but about one magnetic run in fifty ended in another state."}, "notes": ["A learned potential took the relaxation's first steps, and DFT finished it. No distortion of lower symmetry was looked for, except any that an order of spins or orbitals brings, so the crystal may be unstable against one.", "The hull is built from a list of measured and predicted phases of these elements, in the same method. Most of those were relaxed by a learned potential and then loosely by DFT, which in a few left the potential's cell as it was.", "In our tests the cohesive energies of 22 transition metals missed by 0.4 eV per atom on average, and a compound carries its elements' errors in proportion.", "The states at the Fermi level are averaged over about 0.1 eV.", "The formation energy is relative to fcc Ca, fcc Rh and tetragonal In.", "Our list of phases has no other structure of this formula, so none was compared."], "structure": {"cell": {"a": 7.303, "b": 4.339, "c": 8.254}, "sites": [["Ca", "4c", 0.0246, 0.25, 0.1766], ["Rh", "4c", 0.2786, 0.25, 0.8772], ["In", "4c", 0.1507, 0.25, 0.5669]], "relaxed_in": "r²SCAN", "before_relaxation": {"source": "a calculated one from the Materials Project", "space_group": "Pnma", "cell": {"a": 7.307, "b": 4.356, "c": 8.26}, "sites": [["Ca", "4c", 0.0253, 0.25, 0.1767], ["Rh", "4c", 0.2772, 0.25, 0.8782], ["In", "4c", 0.1503, 0.25, 0.5665]]}}, "values": {"formation_energy_eV_per_atom": -0.614, "energy_above_hull_meV_per_atom": 0, "cohesive_energy_eV_per_atom": 3.92, "band_gap_eV": 0.0, "states_at_fermi_level_per_eV_per_atom": 0.51, "unenhanced_sommerfeld_coefficient_mJ_per_K2_per_mol_of_atoms": 1.19, "density_g_per_cm3": 6.55, "volume_Å3_per_atom": 21.8, "magnetic_order": "none", "dimensions_of_bonding": 3, "is_polar": false, "nearest_neighbours_Å": {"Rh–In": 2.73, "Ca–Rh": 3.08}, "neighbours": {"Ca": "5 Rh (2 at 3.08, 1 at 3.09 and 2 at 3.13 Å), 6 In at 3.29 to 3.39 Å and 2 Ca at 3.65 Å", "Rh": "4 In (3 at 2.73 and 1 at 2.76 Å) and 5 Ca (2 at 3.08, 1 at 3.09 and 2 at 3.13 Å)", "In": "4 Rh (3 at 2.73 and 1 at 2.76 Å), 2 In at 3.28 Å and 6 Ca at 3.29 to 3.39 Å [distorted cuboctahedron]"}, "lowest_mixture_of_other_formulas": [{"formula": "Ca2Rh2In3", "space_group": "C2/m", "share_of_atoms": 0.583, "formation_energy_eV_per_atom": -0.621, "structure_is_by_analogy": true}, {"formula": "Ca2Rh2In", "space_group": "Immm", "share_of_atoms": 0.417, "formation_energy_eV_per_atom": -0.573, "structure_is_from": "OQMD"}], "energy_above_that_mixture_meV_per_atom": -13}, "notes_on_the_results": {"notes": ["The relaxed crystal is itself among the listed phases, one from the Materials Project, and the Materials Project or the COD lists a sample in its space group.", "No lower state came from starting with parallel or opposed spins."]}, "run_times": {"relaxation_and_ground_state": ["r²SCAN single point, 8 runs (12 atoms): from 15 s (144 k-points, light settings) to 54 s (144 k-points, spin-polarised, light settings) on 4 vCPUs (AMD EPYC), summing to 3.8 min.", "r²SCAN single point, 4 runs: from 11 s (12 atoms, 360 k-points) to 26 s (24 atoms, 72 k-points, spin-polarised, light settings) on 16 vCPUs, summing to 67 s.", "r²SCAN relaxation, 2 runs (12 atoms): 14 s (160 k-points, 5 steps) and 17 s (360 k-points, 4 steps) on 16 vCPUs (AMD EPYC).", "r²SCAN single point with band energies (12 atoms, 168 k-points, bands at 170 k-points): 14 s on 16 vCPUs (AMD EPYC).", "Together these used 45 vCPU-minutes."]}}